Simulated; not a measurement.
{"formula": "BaV2O6", "space_group": "P2_1/c", "property": "band gap under pressure", "method": {"name": "r²SCAN, from cells of slightly less and more volume with the shape and atoms relaxed, at 0 K", "program": "dft", "known_error": "In our tests of r²SCAN on nine mostly stiff crystals without moments, the gap's dE/d ln V was on average 1.0 eV from the measured one and its dE/dP 7 meV per GPa, though a soft crystal's error per GPa can be many times that."}, "notes": ["The remaining notes are on the crystal's structure and ground state.", "In our tests on thirteen oxides of pentavalent V, the gap in r²SCAN was from 13% narrower than the measured one to 30% wider, and more often wider."], "structure": {"cell": {"a": 4.563, "b": 5.302, "c": 9.934, "beta": 93.85}, "sites": [["Ba", "2a", 0, 0, 0], ["V", "4e", 0.4071, 0.029, 0.3559], ["O", "4e", 0.0488, 0.0395, 0.3491], ["O", "4e", 0.4886, 0.6551, 0.716], ["O", "4e", 0.4976, 0.7182, 0.9766]], "relaxed_in": "r²SCAN", "starting_structure": "a guess, made by putting other elements into another crystal's structure, and relaxing or resizing it with learned potentials"}, "values": {"gap_slope_with_pressure_meV_per_GPa": 21.6, "gap_slope_with_log_volume_eV": -1.37, "least_direct_gap_slope_with_log_volume_eV": -1.37, "hydrostatic_bulk_modulus_GPa": 63.3}, "measured": ["Measured on BaV2O6 (C222): bulk modulus 50 GPa (powder X-ray diffraction in a diamond anvil cell below 4 GPa)."], "ground_state": {"method": "r²SCAN", "program": "dft", "energy_above_hull_meV_per_atom": 26, "band_gap_eV": 2.55, "magnetic_order": "none"}, "notes_on_the_results": {"notes": ["With 2% less and more volume (steps of 0.02 in ln V), and the shape and atoms relaxed, the pressure changes by +1.33 and −1.21 GPa, which is a bulk modulus of 63.3 GPa. Each 1% of volume changes a by 0.80%, b by −0.04% and c by 0.25%, and the angles too.", "The r²SCAN gap changes by +27 meV when squeezed and by −28 meV when stretched, so dE/d ln V is −1.37 eV and dE/dP is 21.6 meV per GPa.", "The gap stays direct, so the least direct gap has nearly the same slope.", "The remaining notes are on the crystal's structure and ground state.", "The crystal lies 26 meV per atom above another structure of this formula, one from the Materials Project in space group C222."]}, "run_times": {"this_property": ["r²SCAN relaxation in a fixed cell, 9 runs (18 atoms, 168 k-points): from 12 s (2 steps) to 27 s (7 steps) on 16 vCPUs (AMD EPYC), summing to 2.7 min.", "r²SCAN single point with band energies, 3 runs (18 atoms, 40 k-points, bands at 42 k-points): 5 to 8 s each on 16 vCPUs (AMD EPYC), summing to 20 s.", "Together these used 48 vCPU-minutes."]}}